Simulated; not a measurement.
{"formula": "MgTiIrAl", "space_group": "F-43m", "property": "point defect", "of": {"defect": "B on Al's site"}, "method": {"name": "r²SCAN supercell at one k-point, searched from several starting structures in PBEsol, corrected for its size, and set against HSE06's band edges", "program": "VASP 6.6.1, with our DFT code for the band edges and the permittivity, and pydefect 0.10.1 for the correction"}, "notes": ["The remaining notes are on the crystal's structure and ground state.", "In an intermetallic compound, boride, carbide or silicide of a transition metal, the gap in r²SCAN can be too wide as well as too narrow."], "values": {"host_band_gap_eV": 1.62, "stable_charges": [0, -1, -2], "transition_levels": [{"charges": "0/-1", "above_valence_band_eV": 1.11, "below_conduction_band_eV": 0.51}, {"charges": "-1/-2", "above_valence_band_eV": 1.27, "below_conduction_band_eV": 0.35}], "formation_energy_with_fermi_level_at_valence_band_top_eV": {"0": 3.14, "-1": 4.25, "-2": 5.53}, "formation_energy_with_fermi_level_in_mid_gap_eV": 3.14, "growth_for_these_energies": {"favours_the_defect": "most", "chemical_potentials_from_elements_at_0_K_eV": {"B": -1.31, "Al": -0.76}, "in_equilibrium_with": ["the phases into which the crystal would decompose, in its place", "solid Mg₄₄Ir₇ from the Materials Project", "solid Mg₂IrAl from Alexandria", "solid Ti₁₃Ir₈Al₉ (structure by analogy)", "solid Ir₂TiAl from OQMD", "solid TiB₂ from the Materials Project"]}, "unpaired_electrons": {"0": 0, "-1": 1, "-2": 0}, "capture_of_a_carrier": {"charge_before": -1, "captures": "hole", "zero_phonon_line_eV": 1.11, "relaxation_energy_eV": 0.33, "mean_phonon_energy_meV": 19, "huang_rhys_factor": 17.8, "classical_barrier_to_nonradiative_capture_eV": 0.46, "emission_peak_if_radiative_eV": 0.78, "emission_width_at_300_K_eV": 0.31}}, "structure": {"cell": {"a": 6.215}, "sites": [["Mg", "4a", 0, 0, 0], ["Ti", "4c", 0.25, 0.25, 0.25], ["Ir", "4b", 0.5, 0.5, 0.5], ["Al", "4d", 0.75, 0.75, 0.75]], "relaxed_in": "r²SCAN", "starting_structure": "a calculated one from the Open Quantum Materials Database"}, "ground_state": {"method": "r²SCAN", "program": "our DFT code", "energy_above_hull_meV_per_atom": 7, "magnetic_order": "none"}, "notes_on_the_results": {"notes": ["Charges from +2 to −2 were calculated, in a supercell of 52 atoms whose images lie 9.8 Å apart. There, at one mean-value k-point, away from Γ, VASP relaxed 18 defect structures with PBEsol, and then, with r²SCAN, the best at each charge that the defect held. A relaxation stops, often at its first step in the second functional, once it is predicted to gain under 4 meV more in the first or 8 meV in the second, and that gain is counted. One that runs out of steps may have up to 50 meV left. The size correction (after Kumagai and Oba) uses a static permittivity of 36.", "Aligned by the mean electrostatic potential, HSE06's valence-band top lies 0.18 eV below r²SCAN's, and its conduction-band bottom 0.33 eV above r²SCAN's, whose gap is 1.12 eV with the supercell's settings. These values leave out spin–orbit coupling, which narrows the ground state's gap by 0.07 eV. Unless it is said below, a deep level stays put while those edges move, so its depth changes by that edge's shift.", "At a charge of 0, it has 2 Ir at 2.34 Å, 4 Mg at 2.38 to 2.60 Å and 5 Ti at 2.62 to 3.19 Å, where Al had 4 Mg at 2.69 Å, 4 Ir at 2.69 Å and 6 Ti at 3.11 Å (of which 1 Ti is now 3.70 Å away and 2 Ir are now 3.02 Å away), and lies 0.5 Å off the site. At a charge of −1, with one unpaired electron and 78% of the atoms' spin on two Ti and one B, it has 2 Ir at 2.22 Å, 4 Mg at 2.28 to 2.54 Å and 4 Ti at 2.34 to 3.29 Å, where Al had 4 Mg at 2.69 Å, 4 Ir at 2.69 Å and 6 Ti at 3.11 Å (of which 2 Ti are now 3.32 to 4.19 Å away and 2 Ir are now 3.36 Å away), and lies 0.9 Å off the site, and 2 Mg atoms have moved 0.8 Å towards the defect's site. At a charge of −2, it has 2 Ir at 2.23 Å, 4 Mg at 2.24 to 2.50 Å and 1 Ti at 2.26 Å, where Al had 4 Mg at 2.69 Å, 4 Ir at 2.69 Å and 6 Ti at 3.11 Å (of which 5 Ti are now 3.33 to 4.33 Å away and 2 Ir are now 3.45 to 3.48 Å away), and lies 1.0 Å off the site, and 2 Mg atoms have moved 0.9 Å towards the defect's site.", "These energies put the crystal 7 meV per atom above its competing phases of other formulas, which is within the functional's error, so it is taken as level with them, which narrows the chemical potentials' range or fixes them.", "At a charge of −1 the defect can capture a hole from the valence-band top, which frees 1.11 eV. The atoms then move, by 3.8 amu^½ Å in mass-weighted distance, and give 0.33 eV to phonons, so the emission peaks at 0.78 eV. Of that relaxation, 0.05 eV is the correction for the cell's size, mostly for the ions' polarisation beyond it. The motion and its forces are only those within the cell. By the forces that set off that motion, the phonons' mean energy is 19 meV, and so the Huang–Rhys factor is 18. That makes the band 0.18 eV wide at half its height in the cold, and 0.31 eV at 300 K. The two states' parabolas cross 0.46 eV up, which is the classical barrier to capture without light. Any error in HSE06's gap passes into these energies. Stiff modes rule the phonons' mean energy, so the Huang–Rhys factor is a lower bound. In our tests in GaN, this method's emission peaks were 0.15 to 0.9 eV too low.", "The charge −1 is stable by only 0.08 eV, which is within this method's error, so it may not be stable at all. An electron that might trap itself beside it wasn't sought. Only the nearest neighbours are listed, so longer bonds may be left out."], "on_the_method": {"known_error": "This sort of defect wasn't checked systematically, but donors' levels deeper than 0.1 eV were 0.4 eV from measured ones on average, and anion vacancies' 0.6 eV; formation energies were 0.5 eV off for Schottky and Frenkel pairs, nearly all in halides, and a like calculation of neutral oxygen vacancies was 0.8 eV off."}}, "run_times": {"this_property": ["Our DFT code, r²SCAN single point (4 atoms, 6×6×6 k-mesh): 4 s on 4 vCPUs (Intel Xeon).", "Our DFT code, HSE06 single point with band energies (4 atoms, 6×6×6 k-mesh, bands at 2 k-points): 13 s on 16 vCPUs (Intel Xeon).", "Our DFT code, r²SCAN single point with band energies (4 atoms, 7×7×7 k-mesh, bands at 4 k-points): 5 s on 4 vCPUs (Intel Xeon).", "Our DFT code, r²SCAN DFPT Γ-point phonons, permittivity and Born charges with their ground state (4 atoms, 7×7×7 k-mesh, further k-points of its own for the field's response): 17 s on 4 vCPUs (Intel Xeon).", "pydefect, finite-size charge corrections, 17 runs: 2 to 3 s each on 4 vCPUs (Intel Xeon), summing to 37 s.", "Its runs, timed or not, include those on the perfect crystal, and any on an element, but not those behind its hull of competing phases."]}}